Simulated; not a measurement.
{"formula": "TaV6Al", "space_group": "Amm2", "property": "magnetic moments under pressure", "method": {"name": "r²SCAN, from cells of slightly less and more volume with the shape and atoms relaxed, at 0 K", "program": "dft", "known_error": "In our tests of r²SCAN on three strongly magnetic metals, the net moment's fall with pressure was within 12% of the measured one in two of them, but three times too small in YFe₂, and in 29 crystals whose d ln m/d ln V was 1 or more, another meta-GGA found no magnetic order in half, and typically differed by a factor of two in the rest."}, "notes": ["The values leave out spin–orbit coupling."], "caution": "The crystal's structure or ground state is in some doubt; see the notes after the results.", "structure": {"cell": {"a": 4.227, "b": 6.162, "c": 8.717}, "sites": [["Ta", "2a", 0, 0, 0], ["V", "2a", 0, 0, 0.4799], ["V", "2b", 0.5, 0, 0.7395], ["V", "4d", 0, 0.2206, 0.7387], ["V", "4e", 0.5, 0.2404, 0.4918], ["Al", "2b", 0.5, 0, 0.2401]], "relaxed_in": "r²SCAN", "starting_structure": "a calculated one from the Alexandria database"}, "values": {"log_moment_slope_with_log_volume": 11.0, "hydrostatic_bulk_modulus_GPa": 151}, "ground_state": {"method": "r²SCAN", "program": "dft", "energy_above_hull_meV_per_atom": 109, "magnetic_order": "antiferromagnetic", "kind_of_order_is_decided_in_this_method": false}, "notes_on_the_results": {"notes": ["With 2% less and more volume (steps of 0.02 in ln V), and the shape and atoms relaxed, in the same magnetic order, the pressure changes by +3.17 and −2.88 GPa, which is a bulk modulus of 151 GPa. Each 1% of volume changes a by 0.37%, b by 0.30% and c by 0.33%.", "The integral of the spin density's size, which is 0.40 μB per atom, changes by −23.19% when squeezed and by +20.83% when stretched, so d ln m/d ln V is 11.01.", "The remaining notes are on the crystal's structure and ground state.", "The magnetic order is undecided, since the lowest states are too close to rank with confidence. DFT often gives a metal weak moments that the real one lacks, so this one's may not be real."]}, "run_times": {"this_property": ["r²SCAN relaxation in a fixed cell, 8 runs (8 atoms, 756 k-points, spin-polarised): from 62 s (3 steps) to 3.5 min (4 steps) on 16 vCPUs, summing to 20 min."]}}